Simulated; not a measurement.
{"formula": "Sb4O4(SO4)(OH)2", "space_group": "Pca2_1", "property": "effective masses", "method": {"name": "r²SCAN without spin–orbit coupling or phonons, as the bare bands' conductivity masses, averaged over each edge's carriers at 300 K", "program": "The DFT code and BoltzTraP2 26.3.1", "known_error": "In our tests against HSE06 with spin–orbit coupling, r²SCAN's mean masses were 8% off for the electrons of 12 semiconductors and 13% off for the holes of nine, which were mostly too light."}, "notes": ["A carrier's mass is the harmonic mean over directions.", "The distance to the next band is the least at one k-point, among the states within 0.1 eV of the edge.", "A density-of-states mass gives the effective density of states at 300 K, and can lie under the conductivity mass where a band isn't parabolic.", "Spin–orbit coupling on its heavy atoms can change the masses markedly.", "The remaining notes are on the crystal's structure and ground state.", "The gap in r²SCAN is typically 20 to 30% too narrow, by our tests."], "values": {"electron_mass_mₑ": 1.2, "electron_masses_by_direction_mₑ": {"along a": 1.0, "along c": 1.3, "along b": 1.5}, "electron_density_of_states_mass_mₑ": 1.1, "effective_density_of_conduction_states_at_300_K_per_cm3": 2.9e+19, "conduction_bottom_at": "Γ", "distance_to_the_next_conduction_band_eV": 0.06, "hole_mass_mₑ": 2.4, "hole_masses_by_direction_mₑ": {"along b": 1.5, "along a": 1.7, "along c": 46}, "hole_density_of_states_mass_mₑ": 3.3, "effective_density_of_valence_states_at_300_K_per_cm3": 1.5e+20, "valence_top_at": "Γ", "distance_to_the_next_valence_band_eV": 0.0}, "structure": {"cell": {"a": 5.803, "b": 11.307, "c": 15.024}, "sites": [["Sb", "4a", 0.021, 0.1382, 0], ["Sb", "4a", 0.0527, 0.3586, 0.484], ["Sb", "4a", 0.1034, 0.4123, 0.1587], ["Sb", "4a", 0.1543, 0.0928, 0.3188], ["O", "4a", 0.0383, 0.2916, 0.7703], ["O", "4a", 0.0719, 0.0104, 0.8844], ["O", "4a", 0.1162, 0.4904, 0.5861], ["O", "4a", 0.1542, 0.8879, 0.2201], ["O", "4a", 0.1479, 0.7516, 0.8177], ["O", "4a", 0.1848, 0.294, 0.0669], ["O", "4a", 0.2043, 0.1922, 0.428], ["O", "4a", 0.2235, 0.0369, 0.0714], ["O", "4a", 0.2266, 0.698, 0.6636], ["O", "4a", 0.2198, 0.4475, 0.9134], ["H", "4a", 0.1413, 0.3976, 0.8703], ["H", "4a", 0.1385, 0.9846, 0.111], ["S", "4a", 0.1817, 0.7623, 0.2441]], "relaxed_in": "r²SCAN", "starting_structure": "a measured one from the Crystallography Open Database"}, "ground_state": {"method": "r²SCAN", "program": "dft", "energy_above_hull_meV_per_atom": 0, "magnetic_order": "none"}, "run_times": {"this_property": ["r²SCAN single point with band energies, 6 runs (68 atoms, 8 k-points): from 35 s (bands at 18 k-points) to 11 min (bands at 320 k-points) on 16 vCPUs, summing to 27 min.", "BoltzTraP2, band interpolation and Boltzmann transport (68 atoms, 13 bands, 249 irreducible k-points): 6 s on 4 vCPUs (AMD EPYC).", "Together these used 7.1 vCPU-hours."]}}